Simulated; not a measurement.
{"material": "amorphous Al₀.₈Ta₀.₂O₁.₇ on Ge", "family": "amorphous insulators on silicon, germanium and other cubic channels", "design": {"channel": "Ge", "host": "Al", "guest": "Ta", "share": 0.2, "nitrogen": 0}, "what": "one cell of amorphous Al₀.₈Ta₀.₂O₁.₇", "formula": "Al35Ta9O75", "method": "Quenched from the melt with the learned potential PET-MAD, which also gave the vibrations, and relaxed with its cell in r²SCAN (our DFT code). The gap with vibrations is from one snapshot, so its difference from the gap at rest is noisy. A gap is at Γ. It passes over one filled level for every 20 anions, and up to as many empty ones that are spread over fewer than ten atoms. The number of empty levels that are passed over is 2 in r²SCAN, 1 in HSE06, and in dielectric-dependent PBE0 1 at rest and 0 in the snapshot. So those four gaps may not all end on the same level. With no empty level passed over in each, and the same filled ones, the gaps would be 4.16, 5.32, 7.03 and 6.81 eV. Our DFT code is version 0.2.0, and VASP is version 6.6.1, in our patched build r10. PET-MAD gives forces in two ways, as the gradient of its energy and by a quicker direct prediction, which needn't agree with it. This cell was quenched with the gradient, and the glasses in the method's own check against measurements with the direct forces. The optical permittivity is from r²SCAN in VASP.", "check_against_measurements": {"summary": "This method failed its check, against internal photoemission from one group on 12 channels and photoemission from seven groups on silicon. Between channels, a change in the insulator's conduction edge over the channel's valence edge was 0.68 eV off (root mean square), where 0.5 was allowed and predicting no change gives 0.70. A change of insulator was 0.69 eV off for electrons, against 0.64, and 0.87 for holes, against 0.92. Without silica, both were about twice as far off as predicting no change. Against internal photoemission, the conduction edges of insulators other than silica lay 0.5 eV too low on silicon, on average, and 0.5 eV too high on germanium. Barriers for holes were 0.7 eV too high on average, and Al₂O₃'s and HfO₂'s on silicon 0.9 to 2.3 eV too high. Nine of the alloy channels weren't compared, SiGe among them. The channel's gap, which the barrier for electrons subtracts, is unchecked, as are the density, the permittivity and the bonds.", "properties": {}}, "caveats": ["By our own rule, a cell is partly crystallised if its cations' strongest Bragg peak is over half a perfect crystal's. Glassy ones have 0.15 to 0.4 of it, and some lie between.", "The hybrid's gaps of these glasses can miss those of real films by about 2 eV either way. Silica's is 9.9 eV against a measured 8.9 (Afanas'ev and Stesmans, 2000)."], "quench_ps": 13.8, "partly_crystallised": false, "density_g_cm3": 4.12, "optical_permittivity_zz": 2.913, "gap_ev": {"r2scan": 4.556, "hse06": 5.404, "dielectric_dependent_pbe0": 7.093, "dielectric_dependent_pbe0_with_vibrations": 6.814}, "cations": {"Al": {"anions_around": 4.4, "median_bond_angstrom": 1.805}, "Ta": {"anions_around": 5.556, "median_bond_angstrom": 1.938}}, "largest_force_left_ev_angstrom": 0.028, "structure_from_learned_potential": {"lattice_angstrom": [[11.542, 0.0, 0.0], [0.0, 11.542, 0.0], [0.0, 0.0, 11.542]], "sites_fractional": [["O", 0.9886, 0.9423, 0.0084], ["Al", 0.0158, 0.5003, 0.1882], ["O", 0.222, 0.355, 0.7461], ["O", 0.1551, 0.7564, 0.0565], ["Al", 0.9525, 0.2836, 0.1986], ["O", 0.0072, 0.2284, 0.3446], ["Al", 0.6934, 0.2144, 0.0571], ["O", 0.8173, 0.205, 0.1895], ["O", 0.143, 0.8909, 0.8252], ["Al", 0.479, 0.5269, 0.5936], ["O", 0.8656, 0.3386, 0.804], ["O", 0.9896, 0.1638, 0.7867], ["O", 0.5834, 0.422, 0.5744], ["O", 0.2962, 0.9248, 0.298], ["O", 0.6052, 0.6729, 0.147], ["O", 0.2094, 0.7032, 0.4167], ["O", 0.1971, 0.1446, 0.2398], ["O", 0.1033, 0.3006, 0.9241], ["Al", 0.3282, 0.3867, 0.4645], ["Al", 0.0857, 0.8075, 0.683], ["O", 0.3641, 0.0592, 0.4918], ["O", 0.5514, 0.6611, 0.6283], ["O", 0.1723, 0.6832, 0.7236], ["O", 0.7172, 0.7668, 0.5139], ["O", 0.0939, 0.3647, 0.1665], ["Al", 0.8005, 0.7132, 0.8892], ["Ta", 0.5211, 0.9947, 0.7117], ["O", 0.967, 0.7372, 0.8893], ["Al", 0.2027, 0.65, 0.1491], ["Al", 0.8433, 0.4704, 0.3739], ["O", 0.6564, 0.3382, 0.971], ["Al", 0.0748, 0.0888, 0.3234], ["O", 0.7753, 0.7949, 0.2862], ["Al", 0.1393, 0.4378, 0.9901], ["Al", 0.4701, 0.2996, 0.2491], ["O", 0.3833, 0.9192, 0.7263], ["O", 0.3386, 0.3448, 0.1777], ["Al", 0.4417, 0.1907, 0.5162], ["O", 0.4307, 0.2954, 0.3947], ["Ta", 0.0758, 0.6151, 0.4514], ["O", 0.4772, 0.5226, 0.0038], ["O", 0.1094, 0.5156, 0.8532], ["O", 0.3556, 0.2992, 0.5875], ["Al", 0.538, 0.6649, 0.0046], ["O", 0.9428, 0.8762, 0.6907], ["Ta", 0.699, 0.824, 0.1538], ["O", 0.4335, 0.3177, 0.8492], ["Al", 0.2385, 0.974, 0.7412], ["O", 0.3761, 0.5311, 0.7094], ["Al", 0.6746, 0.31, 0.5399], ["Al", 0.313, 0.0476, 0.2128], ["O", 0.4375, 0.1293, 0.246], ["O", 0.2411, 0.1313, 0.7517], ["O", 0.4704, 0.1443, 0.6818], ["O", 0.5215, 0.0118, 0.8746], ["Al", 0.5758, 0.0747, 0.2154], ["Al", 0.5849, 0.5833, 0.2776], ["O", 0.0278, 0.7168, 0.5609], ["O", 0.1978, 0.3457, 0.3926], ["O", 0.9772, 0.4467, 0.454], ["O", 0.5524, 0.9193, 0.1776], ["O", 0.0441, 0.2698, 0.61], ["Al", 0.0583, 0.3205, 0.4646], ["Ta", 0.4796, 0.9593, 0.0206], ["O", 0.596, 0.1783, 0.5047], ["O", 0.6337, 0.6882, 0.8908], ["O", 0.752, 0.3388, 0.4039], ["Ta", 0.944, 0.2433, 0.9353], ["O", 0.3395, 0.6276, 0.2277], ["O", 0.7845, 0.2396, 0.6086], ["Al", 0.6426, 0.6281, 0.7504], ["Al", 0.1265, 0.2362, 0.7531], ["Al", 0.77, 0.4236, 0.8938], ["O", 0.5673, 0.9359, 0.5466], ["O", 0.7594, 0.9766, 0.1364], ["O", 0.782, 0.7796, 0.0261], ["O", 0.7716, 0.7142, 0.7327], ["O", 0.6123, 0.2536, 0.2059], ["O", 0.382, 0.5308, 0.4693], ["Al", 0.5472, 0.7729, 0.509], ["Al", 0.7822, 0.696, 0.3976], ["O", 0.6405, 0.4815, 0.8084], ["Al", 0.6656, 0.0415, 0.4802], ["Ta", 0.2155, 0.5291, 0.7147], ["O", 0.9761, 0.009, 0.2452], ["O", 0.8735, 0.3634, 0.014], ["O", 0.2476, 0.5196, 0.0621], ["Ta", 0.7941, 0.8678, 0.6393], ["O", 0.5252, 0.6844, 0.3766], ["O", 0.1891, 0.9026, 0.6126], ["O", 0.8144, 0.1386, 0.9778], ["O", 0.9137, 0.6276, 0.388], ["O", 0.0252, 0.5356, 0.0451], ["O", 0.5075, 0.4613, 0.2321], ["O", 0.5869, 0.0982, 0.0623], ["O", 0.8394, 0.5613, 0.8983], ["Al", 0.5336, 0.4104, 0.902], ["Al", 0.989, 0.5905, 0.9107], ["Al", 0.7248, 0.2263, 0.3069], ["Al", 0.209, 0.2975, 0.2428], ["O", 0.1004, 0.5978, 0.2611], ["O", 0.7164, 0.5628, 0.3528], ["O", 0.6855, 0.9386, 0.7386], ["O", 0.161, 0.5086, 0.5605], ["O", 0.1333, 0.0145, 0.4353], ["O", 0.3914, 0.7996, 0.4853], ["O", 0.6772, 0.0777, 0.3317], ["Al", 0.0778, 0.8316, 0.9514], ["Al", 0.9066, 0.2496, 0.6834], ["O", 0.8948, 0.4263, 0.2371], ["O", 0.3361, 0.01, 0.0647], ["Al", 0.3834, 0.4957, 0.1371], ["Ta", 0.2741, 0.9314, 0.4614], ["Al", 0.3543, 0.2576, 0.7385], ["Al", 0.3611, 0.671, 0.3858], ["O", 0.7967, 0.9904, 0.5304], ["Ta", 0.9077, 0.0366, 0.1037], ["O", 0.0033, 0.1794, 0.0871], ["O", 0.4655, 0.8002, 0.999]]}, "structure_after_r2scan": {"lattice_angstrom": [[11.532, 0.007, -0.062], [0.007, 11.215, 0.113], [-0.062, 0.113, 11.759]], "sites_fractional": [["O", 0.9969, 0.9486, 0.9945], ["Al", 0.0126, 0.5155, 0.1907], ["O", 0.208, 0.3397, 0.744], ["O", 0.1627, 0.7696, 0.0578], ["Al", 0.9418, 0.2949, 0.1762], ["O", 0.9951, 0.2257, 0.3308], ["Al", 0.7091, 0.2035, 0.0467], ["O", 0.8075, 0.2097, 0.1778], ["O", 0.1504, 0.8844, 0.8193], ["Al", 0.474, 0.5254, 0.5953], ["O", 0.8791, 0.341, 0.8093], ["O", 0.0028, 0.1667, 0.783], ["O", 0.5791, 0.4207, 0.5709], ["O", 0.291, 0.9188, 0.2971], ["O", 0.6029, 0.6718, 0.1503], ["O", 0.2074, 0.7138, 0.4213], ["O", 0.1908, 0.1422, 0.2376], ["O", 0.1178, 0.3031, 0.953], ["Al", 0.3157, 0.3871, 0.4677], ["Al", 0.0831, 0.807, 0.6795], ["O", 0.3604, 0.056, 0.4919], ["O", 0.5499, 0.6603, 0.6337], ["O", 0.162, 0.6763, 0.7204], ["O", 0.7225, 0.7635, 0.519], ["O", 0.0897, 0.3747, 0.1675], ["Al", 0.8006, 0.7155, 0.895], ["Ta", 0.5286, 0.9935, 0.7172], ["O", 0.9678, 0.7411, 0.8892], ["Al", 0.2077, 0.6626, 0.1544], ["Al", 0.8421, 0.4708, 0.3692], ["O", 0.6642, 0.3342, 0.9715], ["Al", 0.0668, 0.0833, 0.3151], ["O", 0.7654, 0.806, 0.2916], ["Al", 0.1421, 0.4465, 0.0071], ["Al", 0.4628, 0.2996, 0.2598], ["O", 0.3967, 0.9033, 0.7272], ["O", 0.3334, 0.3478, 0.1839], ["Al", 0.4392, 0.1897, 0.5194], ["O", 0.4181, 0.2946, 0.4002], ["Ta", 0.0741, 0.6193, 0.4508], ["O", 0.4802, 0.5176, 0.0077], ["O", 0.113, 0.5131, 0.8623], ["O", 0.3479, 0.2979, 0.5902], ["Al", 0.5414, 0.6634, 0.0072], ["O", 0.9453, 0.8824, 0.6904], ["Ta", 0.6973, 0.8255, 0.1543], ["O", 0.4335, 0.3142, 0.8488], ["Al", 0.2526, 0.9571, 0.7352], ["O", 0.3692, 0.5252, 0.7079], ["Al", 0.6737, 0.3102, 0.5363], ["Al", 0.3076, 0.0447, 0.2107], ["O", 0.4303, 0.1272, 0.247], ["O", 0.2498, 0.1171, 0.7368], ["O", 0.4735, 0.1449, 0.6791], ["O", 0.5206, 0.0195, 0.8751], ["Al", 0.5723, 0.0842, 0.2171], ["Al", 0.5831, 0.5867, 0.2834], ["O", 0.0208, 0.7193, 0.5577], ["O", 0.1884, 0.3434, 0.3906], ["O", 0.9741, 0.4468, 0.4495], ["O", 0.5522, 0.9235, 0.1755], ["O", 0.0352, 0.2535, 0.5914], ["Al", 0.0464, 0.3116, 0.4496], ["Ta", 0.4785, 0.968, 0.0222], ["O", 0.5942, 0.1771, 0.5005], ["O", 0.6345, 0.6886, 0.8933], ["O", 0.7571, 0.3338, 0.404], ["Ta", 0.969, 0.2427, 0.9333], ["O", 0.3416, 0.636, 0.2348], ["O", 0.7784, 0.2494, 0.6218], ["Al", 0.6424, 0.6284, 0.7548], ["Al", 0.1303, 0.2115, 0.7094], ["Al", 0.7754, 0.4192, 0.895], ["O", 0.5713, 0.9324, 0.5516], ["O", 0.759, 0.979, 0.1233], ["O", 0.7854, 0.7706, 0.0348], ["O", 0.7715, 0.7163, 0.7387], ["O", 0.6026, 0.2523, 0.2239], ["O", 0.3764, 0.5327, 0.4726], ["Al", 0.5475, 0.7725, 0.5139], ["Al", 0.7831, 0.7014, 0.3992], ["O", 0.6417, 0.4775, 0.8104], ["Al", 0.6636, 0.0384, 0.4767], ["Ta", 0.2091, 0.5202, 0.7168], ["O", 0.9766, 0.9916, 0.2379], ["O", 0.8889, 0.3588, 0.0172], ["O", 0.2519, 0.5327, 0.0691], ["Ta", 0.7961, 0.8696, 0.6406], ["O", 0.5268, 0.6874, 0.3821], ["O", 0.1922, 0.8967, 0.6099], ["O", 0.8274, 0.1357, 0.9693], ["O", 0.9162, 0.636, 0.3794], ["O", 0.0274, 0.5515, 0.0499], ["O", 0.5042, 0.4636, 0.2404], ["O", 0.5861, 0.1074, 0.0638], ["O", 0.8412, 0.5601, 0.9015], ["Al", 0.5361, 0.4053, 0.9053], ["Al", 0.9905, 0.5903, 0.9116], ["Al", 0.727, 0.2244, 0.3038], ["Al", 0.2022, 0.2989, 0.2432], ["O", 0.1055, 0.6059, 0.2634], ["O", 0.7166, 0.5651, 0.3554], ["O", 0.6928, 0.9452, 0.7418], ["O", 0.158, 0.5064, 0.5615], ["O", 0.1264, 0.0139, 0.4319], ["O", 0.3921, 0.7995, 0.4883], ["O", 0.6798, 0.0704, 0.3301], ["Al", 0.0846, 0.8329, 0.946], ["Al", 0.9063, 0.2521, 0.6867], ["O", 0.8893, 0.4372, 0.2315], ["O", 0.3332, 0.0136, 0.0644], ["Al", 0.3845, 0.4997, 0.1436], ["Ta", 0.2682, 0.9272, 0.4575], ["Al", 0.3542, 0.2541, 0.7392], ["Al", 0.361, 0.6752, 0.3886], ["O", 0.7971, 0.996, 0.5321], ["Ta", 0.9132, 0.029, 0.0963], ["O", 0.0052, 0.1751, 0.0919], ["O", 0.4716, 0.8042, 0.0012]]}, "run_times": ["r²SCAN and HSE06 on the channel's crystal in our DFT code (8 atoms): 44 s on 16 vCPUs (Intel Xeon).", "melt and quench of the insulator on the channel with PET-MAD, 10 runs (239 atoms): 634 to 2,091 s each on 16 vCPUs (AMD EPYC, Intel Xeon).", "r²SCAN relaxation of the stack in our DFT code, 10 runs (239 atoms): 152 to 1,148 s each on 16 vCPUs (AMD EPYC, Intel Xeon).", "melt, quench and vibrations of the glass with PET-MAD, on its energy's gradient, 6 runs (119 atoms): 4,141 to 4,448 s each on 4 vCPUs (AMD EPYC).", "r²SCAN relaxation of the glass in our DFT code, 6 runs (119 atoms): 109 to 292 s each on 16 vCPUs (AMD EPYC).", "levels of the glass in our DFT code, once with HSE06 and twice with dielectric-dependent PBE0, 6 runs (119 atoms): 168 to 453 s each on 16 vCPUs (AMD EPYC, Intel Xeon)."]}